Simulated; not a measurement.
{"material": "amorphous Ba₀.₆Ti₀.₄O₁.₄ on 4H-SiC", "family": "amorphous insulators on GaN and silicon carbide", "design": {"channel": "4H-SiC", "host": "Ba", "guest": "Ti", "share": 0.4, "nitrogen": 0}, "what": "one periodic stack of amorphous Ba₀.₆Ti₀.₄O₁.₄ and 4H-SiC(0001), with two interfaces", "formula": "Ba22Ti15C120H24O64Si120", "method": "Quenched from the melt with the learned potential PET-MAD, and partly relaxed in r²SCAN with the channel's inner planes held. The barriers use this stack's line-up, HSE06 edges for the channel, and dielectric-dependent PBE0 edges for the vibrating glass. The channel is two mirrored halves, whose backs are capped with hydrogen and face each other across a gap.", "check_against_measurements": {"summary": "Barriers for holes were compared with 18 photoemission values from three groups, mostly of simple oxides on GaN. A change of insulator within one group's values was 0.63 eV off, against 1.03 eV for predicting no change, but among the metal oxides alone it was hardly better than predicting no change. Barriers for electrons failed the same check (1.6 eV off, no better than no change), and oxynitrides, the interface's own dipole and the other properties are unchecked.", "properties": {"barrier for holes": {"bar": "missed, with an error in a change of 0.63 eV, where 0.5 was allowed and predicting no change gives 1.03", "least_change_taken_as_resolved": "0.65 eV"}}, "failed": {"barrier for electrons": "an error in a change of 1.63 eV, against a bar of 0.50 and 1.60 for predicting no change"}}, "known_limit": "Against 12 measured cases on GaN and SiC, ten of this method's conduction edges were within about 0.8 eV, as often high as low. MgO's was about 3 eV too low, and that of an oxide of Al and Ti 1.5 eV too high. So a change in the barrier for electrons between insulators was no better than predicting none.", "caveats": ["By our own rule, a cell is partly crystallised if its cations' strongest Bragg peak is over half a perfect crystal's. Glassy ones have 0.15 to 0.4 of it, and some lie between.", "The hybrid's gaps of these glasses can miss those of real films by about 2 eV either way. Silica's is 9.9 eV against a measured 8.9 (Afanas'ev and Stesmans, 2000), and MgO's barriers on GaN are 2.3 eV for holes and 0.1 for electrons, against a measured 1.2 and 2.8 (Supardan and colleagues, 2019)."], "quench_ps": 13.8, "partly_crystallised": false, "strongest_bragg_peak_of_the_cations": 0.435, "barriers_ev": {"electrons": 0.244, "holes": 2.246}, "r2scan_gap_at_one_k_point_ev": 1.598, "largest_force_left_ev_angstrom": 0.109, "structure_from_learned_potential": {"lattice_angstrom": [[9.228, 5.328, 0.0], [-9.228, 5.328, 0.0], [0.0, 0.0, 48.085]], "sites_fractional": [["Si", 0.9993, 0.5009, 0.5713], ["Si", 0.168, 0.8353, 0.5704], ["Si", 0.0034, 0.9997, 0.5696], ["Si", 0.1659, 0.334, 0.5695], ["Si", 0.3326, 0.6723, 0.5702], ["Si", 0.3293, 0.169, 0.5713], ["Si", 0.5, 0.5053, 0.5728], ["Si", 0.6668, 0.8412, 0.5712], ["Si", 0.4953, 0.0022, 0.5693], ["Si", 0.6709, 0.3386, 0.5711], ["Si", 0.8306, 0.6696, 0.5724], ["Si", 0.8355, 0.1674, 0.5603], ["C", 0.1654, 0.6675, 0.5571], ["C", 0.3315, 0.0038, 0.5567], ["C", 0.166, 0.1689, 0.5563], ["C", 0.3323, 0.5032, 0.5581], ["C", 0.4991, 0.8372, 0.5568], ["C", 0.5005, 0.3362, 0.5586], ["C", 0.6653, 0.6714, 0.5582], ["C", 0.8365, 0.0006, 0.5559], ["C", 0.6665, 0.1676, 0.557], ["C", 0.8343, 0.5038, 0.5576], ["C", 0.9999, 0.8326, 0.5574], ["C", 0.0012, 0.3363, 0.5561], ["Si", 0.1662, 0.6671, 0.5179], ["Si", 0.3324, 0.0004, 0.5177], ["Si", 0.1672, 0.167, 0.5175], ["Si", 0.3338, 0.5008, 0.5182], ["Si", 0.4992, 0.8332, 0.5177], ["Si", 0.5002, 0.3345, 0.5187], ["Si", 0.6661, 0.6669, 0.5186], ["Si", 0.8339, 0.9987, 0.5165], ["Si", 0.6655, 0.1668, 0.5167], ["Si", 0.8334, 0.5017, 0.5183], ["Si", 1.0, 0.8326, 0.5181], ["Si", 0.0014, 0.335, 0.5165], ["C", 0.1667, 0.5, 0.5046], ["C", 0.3333, 0.8333, 0.5046], ["C", 0.1667, 1.0, 0.5046], ["C", 0.3333, 0.3333, 0.5046], ["C", 0.5, 0.6667, 0.5046], ["C", 0.5, 0.1667, 0.5046], ["C", 0.6667, 0.5, 0.5046], ["C", 0.8333, 0.8333, 0.5046], ["C", 0.6667, 1.0, 0.5046], ["C", 0.8333, 0.3333, 0.5046], ["C", 0.0, 0.6667, 0.5046], ["C", 0.0, 0.1667, 0.5046], ["Si", 0.1667, 0.5, 0.4652], ["Si", 0.3333, 0.8333, 0.4652], ["Si", 0.1667, 1.0, 0.4652], ["Si", 0.3333, 0.3333, 0.4652], ["Si", 0.5, 0.6667, 0.4652], ["Si", 0.5, 0.1667, 0.4652], ["Si", 0.6667, 0.5, 0.4652], ["Si", 0.8333, 0.8333, 0.4652], ["Si", 0.6667, 1.0, 0.4652], ["Si", 0.8333, 0.3333, 0.4652], ["Si", 0.0, 0.6667, 0.4652], ["Si", 0.0, 0.1667, 0.4652], ["C", 0.1667, 0.6667, 0.4521], ["C", 0.3333, 0.0, 0.4521], ["C", 0.1667, 0.1667, 0.4521], ["C", 0.3333, 0.5, 0.4521], ["C", 0.5, 0.8333, 0.4521], ["C", 0.5, 0.3333, 0.4521], ["C", 0.6667, 0.6667, 0.4521], ["C", 0.8333, 0.0, 0.4521], ["C", 0.6667, 0.1667, 0.4521], ["C", 0.8333, 0.5, 0.4521], ["C", 0.0, 0.8333, 0.4521], ["C", 0.0, 0.3333, 0.4521], ["Si", 0.1667, 0.6667, 0.4128], ["Si", 0.3333, 0.0, 0.4128], ["Si", 0.1667, 0.1667, 0.4128], ["Si", 0.3333, 0.5, 0.4128], ["Si", 0.5, 0.8333, 0.4128], ["Si", 0.5, 0.3333, 0.4128], ["Si", 0.6667, 0.6667, 0.4128], ["Si", 0.8333, 0.0, 0.4128], ["Si", 0.6667, 0.1667, 0.4128], ["Si", 0.8333, 0.5, 0.4128], ["Si", 0.0, 0.8333, 0.4128], ["Si", 0.0, 0.3333, 0.4128], ["C", 1.0, 0.5, 0.3998], ["C", 0.1667, 0.8333, 0.3998], ["C", 0.0, 0.0, 0.3998], ["C", 0.1667, 0.3333, 0.3998], ["C", 0.3333, 0.6667, 0.3998], ["C", 0.3333, 0.1667, 0.3998], ["C", 0.5, 0.5, 0.3998], ["C", 0.6667, 0.8333, 0.3998], ["C", 0.5, 1.0, 0.3998], ["C", 0.6667, 0.3333, 0.3998], ["C", 0.8333, 0.6667, 0.3998], ["C", 0.8333, 0.1667, 0.3998], ["Si", 1.0, 0.5, 0.3605], ["Si", 0.1667, 0.8333, 0.3605], ["Si", 0.0, 0.0, 0.3605], ["Si", 0.1667, 0.3333, 0.3605], ["Si", 0.3333, 0.6667, 0.3605], ["Si", 0.3333, 0.1667, 0.3605], ["Si", 0.5, 0.5, 0.3605], ["Si", 0.6667, 0.8333, 0.3605], ["Si", 0.5, 1.0, 0.3605], ["Si", 0.6667, 0.3333, 0.3605], ["Si", 0.8333, 0.6667, 0.3605], ["Si", 0.8333, 0.1667, 0.3605], ["C", 0.1667, 0.6667, 0.3473], ["C", 0.3333, 0.0, 0.3473], ["C", 0.1667, 0.1667, 0.3473], ["C", 0.3333, 0.5, 0.3473], ["C", 0.5, 0.8333, 0.3473], ["C", 0.5, 0.3333, 0.3473], ["C", 0.6667, 0.6667, 0.3473], ["C", 0.8333, 0.0, 0.3473], ["C", 0.6667, 0.1667, 0.3473], ["C", 0.8333, 0.5, 0.3473], ["C", 0.0, 0.8333, 0.3473], ["C", 0.0, 0.3333, 0.3473], ["H", 0.1667, 0.6667, 0.3251], ["H", 0.3333, 0.0, 0.3251], ["H", 0.1667, 0.1667, 0.3251], ["H", 0.3333, 0.5, 0.3251], ["H", 0.5, 0.8333, 0.3251], ["H", 0.5, 0.3333, 0.3251], ["H", 0.6667, 0.6667, 0.3251], ["H", 0.8333, 0.0, 0.3251], ["H", 0.6667, 0.1667, 0.3251], ["H", 0.8333, 0.5, 0.3251], ["H", 0.0, 0.8333, 0.3251], ["H", 0.0, 0.3333, 0.3251], ["Si", 0.0037, 0.5047, 0.9983], ["Si", 0.1609, 0.8333, 0.0006], ["Si", 0.9995, 0.0031, 0.0012], ["Si", 0.171, 0.3394, 0.9993], ["Si", 0.3346, 0.6651, 0.9987], ["Si", 0.3311, 0.167, 0.0003], ["Si", 0.5014, 0.5025, 0.9996], ["Si", 0.6661, 0.8303, 0.9996], ["Si", 0.4981, 0.9973, 0.0012], ["Si", 0.6677, 0.335, 0.0016], ["Si", 0.8312, 0.6663, 0.0004], ["Si", 0.8347, 0.1688, 0.9963], ["C", 0.169, 0.6695, 0.0125], ["C", 0.3313, 0.9999, 0.0131], ["C", 0.167, 0.1695, 0.0129], ["C", 0.3358, 0.5019, 0.0133], ["C", 0.4997, 0.8323, 0.0128], ["C", 0.499, 0.334, 0.013], ["C", 0.6665, 0.6656, 0.0137], ["C", 0.8318, 0.0022, 0.0122], ["C", 0.6674, 0.1662, 0.0125], ["C", 0.8349, 0.5016, 0.0128], ["C", 0.9962, 0.8339, 0.0139], ["C", 0.0003, 0.3347, 0.0114], ["Si", 0.1673, 0.6668, 0.0519], ["Si", 0.3329, 0.9998, 0.0525], ["Si", 0.1668, 0.1675, 0.0523], ["Si", 0.3337, 0.5005, 0.0522], ["Si", 0.4997, 0.8328, 0.0521], ["Si", 0.4996, 0.3336, 0.0524], ["Si", 0.6666, 0.6665, 0.0525], ["Si", 0.8329, 0.0009, 0.0518], ["Si", 0.6675, 0.1665, 0.0521], ["Si", 0.8339, 0.5004, 0.0522], ["Si", 0.9989, 0.8331, 0.0527], ["Si", 0.9998, 0.3334, 0.0513], ["C", 0.1667, 0.5, 0.0653], ["C", 0.3333, 0.8333, 0.0653], ["C", 0.1667, 1.0, 0.0653], ["C", 0.3333, 0.3333, 0.0653], ["C", 0.5, 0.6667, 0.0653], ["C", 0.5, 0.1667, 0.0653], ["C", 0.6667, 0.5, 0.0653], ["C", 0.8333, 0.8333, 0.0653], ["C", 0.6667, 1.0, 0.0653], ["C", 0.8333, 0.3333, 0.0653], ["C", 0.0, 0.6667, 0.0653], ["C", 0.0, 0.1667, 0.0653], ["Si", 0.1667, 0.5, 0.1047], ["Si", 0.3333, 0.8333, 0.1047], ["Si", 0.1667, 1.0, 0.1047], ["Si", 0.3333, 0.3333, 0.1047], ["Si", 0.5, 0.6667, 0.1047], ["Si", 0.5, 0.1667, 0.1047], ["Si", 0.6667, 0.5, 0.1047], ["Si", 0.8333, 0.8333, 0.1047], ["Si", 0.6667, 1.0, 0.1047], ["Si", 0.8333, 0.3333, 0.1047], ["Si", 0.0, 0.6667, 0.1047], ["Si", 0.0, 0.1667, 0.1047], ["C", 0.1667, 0.6667, 0.1178], ["C", 0.3333, 0.0, 0.1178], ["C", 0.1667, 0.1667, 0.1178], ["C", 0.3333, 0.5, 0.1178], ["C", 0.5, 0.8333, 0.1178], ["C", 0.5, 0.3333, 0.1178], ["C", 0.6667, 0.6667, 0.1178], ["C", 0.8333, 0.0, 0.1178], ["C", 0.6667, 0.1667, 0.1178], ["C", 0.8333, 0.5, 0.1178], ["C", 0.0, 0.8333, 0.1178], ["C", 0.0, 0.3333, 0.1178], ["Si", 0.1667, 0.6667, 0.1571], ["Si", 0.3333, 0.0, 0.1571], ["Si", 0.1667, 0.1667, 0.1571], ["Si", 0.3333, 0.5, 0.1571], ["Si", 0.5, 0.8333, 0.1571], ["Si", 0.5, 0.3333, 0.1571], ["Si", 0.6667, 0.6667, 0.1571], ["Si", 0.8333, 0.0, 0.1571], ["Si", 0.6667, 0.1667, 0.1571], ["Si", 0.8333, 0.5, 0.1571], ["Si", 0.0, 0.8333, 0.1571], ["Si", 0.0, 0.3333, 0.1571], ["C", 1.0, 0.5, 0.1701], ["C", 0.1667, 0.8333, 0.1701], ["C", 0.0, 0.0, 0.1701], ["C", 0.1667, 0.3333, 0.1701], ["C", 0.3333, 0.6667, 0.1701], ["C", 0.3333, 0.1667, 0.1701], ["C", 0.5, 0.5, 0.1701], ["C", 0.6667, 0.8333, 0.1701], ["C", 0.5, 1.0, 0.1701], ["C", 0.6667, 0.3333, 0.1701], ["C", 0.8333, 0.6667, 0.1701], ["C", 0.8333, 0.1667, 0.1701], ["Si", 1.0, 0.5, 0.2095], ["Si", 0.1667, 0.8333, 0.2095], ["Si", 0.0, 0.0, 0.2095], ["Si", 0.1667, 0.3333, 0.2095], ["Si", 0.3333, 0.6667, 0.2095], ["Si", 0.3333, 0.1667, 0.2095], ["Si", 0.5, 0.5, 0.2095], ["Si", 0.6667, 0.8333, 0.2095], ["Si", 0.5, 1.0, 0.2095], ["Si", 0.6667, 0.3333, 0.2095], ["Si", 0.8333, 0.6667, 0.2095], ["Si", 0.8333, 0.1667, 0.2095], ["C", 0.1667, 0.6667, 0.2226], ["C", 0.3333, 0.0, 0.2226], ["C", 0.1667, 0.1667, 0.2226], ["C", 0.3333, 0.5, 0.2226], ["C", 0.5, 0.8333, 0.2226], ["C", 0.5, 0.3333, 0.2226], ["C", 0.6667, 0.6667, 0.2226], ["C", 0.8333, 0.0, 0.2226], ["C", 0.6667, 0.1667, 0.2226], ["C", 0.8333, 0.5, 0.2226], ["C", 0.0, 0.8333, 0.2226], ["C", 0.0, 0.3333, 0.2226], ["H", 0.1667, 0.6667, 0.2448], ["H", 0.3333, 0.0, 0.2448], ["H", 0.1667, 0.1667, 0.2448], ["H", 0.3333, 0.5, 0.2448], ["H", 0.5, 0.8333, 0.2448], ["H", 0.5, 0.3333, 0.2448], ["H", 0.6667, 0.6667, 0.2448], ["H", 0.8333, 0.0, 0.2448], ["H", 0.6667, 0.1667, 0.2448], ["H", 0.8333, 0.5, 0.2448], ["H", 0.0, 0.8333, 0.2448], ["H", 0.0, 0.3333, 0.2448], ["Ti", 0.3493, 0.8509, 0.6252], ["O", 0.1904, 0.088, 0.7884], ["O", 0.6806, 0.326, 0.6042], ["O", 0.1884, 0.8369, 0.6044], ["Ti", 0.5016, 0.1675, 0.9521], ["O", 0.096, 0.4997, 0.7604], ["O", 0.6834, 0.882, 0.6034], ["Ti", 0.2838, 0.0383, 0.76], ["O", 0.3388, 0.1642, 0.9657], ["O", 0.1526, 0.3237, 0.6038], ["O", 0.7735, 0.2494, 0.7572], ["O", 0.5059, 0.6565, 0.9191], ["Ti", 0.4045, 0.3984, 0.8211], ["O", 0.8128, 0.8363, 0.7483], ["Ba", 0.4812, 0.3219, 0.8866], ["O", 0.4946, 0.1122, 0.6749], ["Ba", 0.2339, 0.0453, 0.6865], ["O", 0.0045, 0.4835, 0.6042], ["O", 0.8296, 0.6706, 0.9655], ["O", 0.5432, 0.6292, 0.6824], ["Ba", 0.8524, 0.417, 0.9272], ["O", 0.1348, 0.8361, 0.9671], ["O", 0.7774, 0.1909, 0.8453], ["Ti", 0.1853, 0.7878, 0.8568], ["O", 0.0745, 0.8857, 0.9152], ["O", 0.0341, 0.6363, 0.8736], ["Ba", 0.2276, 0.7486, 0.9277], ["O", 0.4089, 0.9881, 0.7733], ["O", 0.7068, 0.0629, 0.6953], ["Ba", 0.7101, 0.6163, 0.7783], ["O", 0.8335, 0.1672, 0.9622], ["Ba", 0.3311, 0.5329, 0.6448], ["O", 0.9774, 0.0873, 0.83], ["Ti", 0.5248, 0.9603, 0.6826], ["O", 0.959, 0.1191, 0.6457], ["O", 0.8992, 0.4347, 0.6825], ["Ba", 0.7671, 0.8194, 0.6464], ["O", 0.245, 0.2468, 0.655], ["Ba", 0.4489, 0.6938, 0.8643], ["O", 0.654, 0.9508, 0.8081], ["Ti", 0.4404, 0.6415, 0.711], ["O", 0.3268, 0.347, 0.9188], ["Ti", 0.1214, 0.1677, 0.6253], ["Ti", 0.1377, 0.0703, 0.8251], ["Ba", 0.6075, 0.1952, 0.8058], ["O", 0.7134, 0.9013, 0.8667], ["O", 0.4841, 0.3693, 0.7909], ["Ti", 0.9715, 0.9041, 0.7274], ["O", 0.007, 0.519, 0.9651], ["O", 0.1894, 0.4941, 0.9158], ["Ba", 0.6718, 0.3191, 0.7123], ["O", 0.5547, 0.1714, 0.9177], ["O", 0.3683, 0.1779, 0.7348], ["Ba", 0.096, 0.648, 0.7117], ["O", 0.1908, 0.3519, 0.9656], ["O", 0.8136, 0.8278, 0.9248], ["O", 0.287, 0.466, 0.8111], ["O", 0.6595, 0.3269, 0.967], ["Ba", 0.6817, 0.9776, 0.7502], ["Ba", 0.5111, 0.3253, 0.638], ["Ba", 0.9745, 0.624, 0.6402], ["O", 0.476, 0.614, 0.747], ["O", 0.2998, 0.2215, 0.8414], ["O", 0.1093, 0.9065, 0.8421], ["O", 0.8559, 0.4533, 0.8022], ["O", 0.0476, 0.0975, 0.7246], ["O", 0.4869, 0.011, 0.6035], ["Ba", 0.0279, 0.4266, 0.8371], ["O", 0.5109, 0.5123, 0.9653], ["Ba", 0.745, 0.1462, 0.6279], ["Ba", 0.2484, 0.3435, 0.7559], ["O", 0.3377, 0.6542, 0.965], ["O", 0.4926, 0.5084, 0.6064], ["Ba", 0.3323, 0.7134, 0.783], ["O", 0.0087, 0.008, 0.9667], ["Ti", 0.6565, 0.649, 0.9387], ["O", 0.2522, 0.8098, 0.6578], ["O", 0.6955, 0.5423, 0.914], ["Ba", 0.0647, 0.185, 0.9265], ["Ba", 0.9972, 0.2572, 0.6912], ["O", 0.8517, 0.5395, 0.745], ["O", 0.0089, 1.0, 0.6033], ["Ba", 0.8548, 0.7519, 0.8765], ["Ti", 0.3279, 0.498, 0.9374], ["O", 0.5269, 0.884, 0.6491], ["O", 0.4925, 0.001, 0.9662], ["O", 0.3062, 0.1677, 0.6049], ["O", 0.2346, 0.6997, 0.8308], ["O", 0.6611, 0.8134, 0.9664], ["O", 0.8289, 0.6741, 0.6059], ["Ti", 0.9047, 0.4367, 0.767], ["Ti", 0.7757, 0.0261, 0.8375], ["O", 0.4374, 0.8205, 0.7117], ["O", 0.5447, 0.5207, 0.8447], ["O", 0.1334, 0.8857, 0.7407], ["O", 0.959, 0.8315, 0.6928], ["Ti", 0.9808, 0.8484, 0.9466], ["Ba", 0.652, 0.9576, 0.9268], ["O", 0.3397, 0.8597, 0.8788], ["O", 0.3371, 0.6948, 0.6047], ["O", 0.2553, 0.5063, 0.7031]]}, "structure_after_r2scan": {"lattice_angstrom": [[9.228, 5.328, 0.0], [-9.228, 5.328, 0.0], [0.0, 0.0, 48.085]], "sites_fractional": [["Si", 0.9994, 0.4986, 0.5711], ["Si", 0.1677, 0.8325, 0.5702], ["Si", 0.0032, 0.9964, 0.5691], ["Si", 0.1652, 0.3309, 0.5693], ["Si", 0.3322, 0.6688, 0.5692], ["Si", 0.3296, 0.1671, 0.5713], ["Si", 0.5, 0.5041, 0.5726], ["Si", 0.6674, 0.8402, 0.5706], ["Si", 0.4951, 0.9986, 0.5696], ["Si", 0.6703, 0.3367, 0.5715], ["Si", 0.8307, 0.6665, 0.5721], ["Si", 0.8353, 0.1654, 0.5606], ["C", 0.1651, 0.6655, 0.5568], ["C", 0.3318, 0.0019, 0.557], ["C", 0.166, 0.1666, 0.5562], ["C", 0.3319, 0.5003, 0.5579], ["C", 0.4989, 0.8348, 0.5565], ["C", 0.5006, 0.3348, 0.5588], ["C", 0.6657, 0.6698, 0.5582], ["C", 0.8371, 0.9996, 0.5557], ["C", 0.666, 0.1657, 0.5573], ["C", 0.8338, 0.5011, 0.5576], ["C", 0.9999, 0.8298, 0.5572], ["C", 0.001, 0.334, 0.556], ["Si", 0.1659, 0.6668, 0.5178], ["Si", 0.3324, 0.9999, 0.5179], ["Si", 0.1672, 0.1666, 0.5175], ["Si", 0.3337, 0.5, 0.5181], ["Si", 0.4992, 0.8328, 0.5176], ["Si", 0.5003, 0.3344, 0.5188], ["Si", 0.666, 0.6666, 0.5186], ["Si", 0.8343, 0.999, 0.5164], ["Si", 0.6655, 0.1664, 0.5168], ["Si", 0.8333, 0.5011, 0.5184], ["Si", 0.0002, 0.832, 0.518], ["Si", 0.001, 0.3343, 0.5165], ["C", 0.1667, 0.5, 0.5046], ["C", 0.3333, 0.8333, 0.5046], ["C", 0.1667, 1.0, 0.5046], ["C", 0.3333, 0.3333, 0.5046], ["C", 0.5, 0.6667, 0.5046], ["C", 0.5, 0.1667, 0.5046], ["C", 0.6667, 0.5, 0.5046], ["C", 0.8333, 0.8333, 0.5046], ["C", 0.6667, 1.0, 0.5046], ["C", 0.8333, 0.3333, 0.5046], ["C", 0.0, 0.6667, 0.5046], ["C", 0.0, 0.1667, 0.5046], ["Si", 0.1667, 0.5, 0.4652], ["Si", 0.3333, 0.8333, 0.4652], ["Si", 0.1667, 1.0, 0.4652], ["Si", 0.3333, 0.3333, 0.4652], ["Si", 0.5, 0.6667, 0.4652], ["Si", 0.5, 0.1667, 0.4652], ["Si", 0.6667, 0.5, 0.4652], ["Si", 0.8333, 0.8333, 0.4652], ["Si", 0.6667, 1.0, 0.4652], ["Si", 0.8333, 0.3333, 0.4652], ["Si", 0.0, 0.6667, 0.4652], ["Si", 0.0, 0.1667, 0.4652], ["C", 0.1667, 0.6667, 0.4521], ["C", 0.3333, 0.0, 0.4521], ["C", 0.1667, 0.1667, 0.4521], ["C", 0.3333, 0.5, 0.4521], ["C", 0.5, 0.8333, 0.4521], ["C", 0.5, 0.3333, 0.4521], ["C", 0.6667, 0.6667, 0.4521], ["C", 0.8333, 0.0, 0.4521], ["C", 0.6667, 0.1667, 0.4521], ["C", 0.8333, 0.5, 0.4521], ["C", 0.0, 0.8333, 0.4521], ["C", 0.0, 0.3333, 0.4521], ["Si", 0.1667, 0.6667, 0.4128], ["Si", 0.3333, 0.0, 0.4128], ["Si", 0.1667, 0.1667, 0.4128], ["Si", 0.3333, 0.5, 0.4128], ["Si", 0.5, 0.8333, 0.4128], ["Si", 0.5, 0.3333, 0.4128], ["Si", 0.6667, 0.6667, 0.4128], ["Si", 0.8333, 0.0, 0.4128], ["Si", 0.6667, 0.1667, 0.4128], ["Si", 0.8333, 0.5, 0.4128], ["Si", 0.0, 0.8333, 0.4128], ["Si", 0.0, 0.3333, 0.4128], ["C", 1.0, 0.5, 0.3998], ["C", 0.1667, 0.8333, 0.3998], ["C", 0.0, 0.0, 0.3998], ["C", 0.1667, 0.3333, 0.3998], ["C", 0.3333, 0.6667, 0.3998], ["C", 0.3333, 0.1667, 0.3998], ["C", 0.5, 0.5, 0.3998], ["C", 0.6667, 0.8333, 0.3998], ["C", 0.5, 1.0, 0.3998], ["C", 0.6667, 0.3333, 0.3998], ["C", 0.8333, 0.6667, 0.3998], ["C", 0.8333, 0.1667, 0.3998], ["Si", 1.0, 0.5, 0.3605], ["Si", 0.1667, 0.8333, 0.3605], ["Si", 0.0, 0.0, 0.3605], ["Si", 0.1667, 0.3333, 0.3605], ["Si", 0.3333, 0.6667, 0.3605], ["Si", 0.3333, 0.1667, 0.3605], ["Si", 0.5, 0.5, 0.3605], ["Si", 0.6667, 0.8333, 0.3605], ["Si", 0.5, 1.0, 0.3605], ["Si", 0.6667, 0.3333, 0.3605], ["Si", 0.8333, 0.6667, 0.3605], ["Si", 0.8333, 0.1667, 0.3605], ["C", 0.1667, 0.6667, 0.3473], ["C", 0.3333, 0.0, 0.3473], ["C", 0.1667, 0.1667, 0.3473], ["C", 0.3333, 0.5, 0.3473], ["C", 0.5, 0.8333, 0.3473], ["C", 0.5, 0.3333, 0.3473], ["C", 0.6667, 0.6667, 0.3473], ["C", 0.8333, 0.0, 0.3473], ["C", 0.6667, 0.1667, 0.3473], ["C", 0.8333, 0.5, 0.3473], ["C", 0.0, 0.8333, 0.3473], ["C", 0.0, 0.3333, 0.3473], ["H", 0.1667, 0.6667, 0.3251], ["H", 0.3333, 0.0, 0.3251], ["H", 0.1667, 0.1667, 0.3251], ["H", 0.3333, 0.5, 0.3251], ["H", 0.5, 0.8333, 0.3251], ["H", 0.5, 0.3333, 0.3251], ["H", 0.6667, 0.6667, 0.3251], ["H", 0.8333, 0.0, 0.3251], ["H", 0.6667, 0.1667, 0.3251], ["H", 0.8333, 0.5, 0.3251], ["H", 0.0, 0.8333, 0.3251], ["H", 0.0, 0.3333, 0.3251], ["Si", 0.0033, 0.5029, 0.9984], ["Si", 0.1616, 0.8316, 0.0009], ["Si", 0.9996, 0.0007, 0.0011], ["Si", 0.1709, 0.3366, 0.9997], ["Si", 0.3343, 0.6631, 0.999], ["Si", 0.3316, 0.165, 0.0004], ["Si", 0.5014, 0.5007, 0.9999], ["Si", 0.6662, 0.8286, 0.9998], ["Si", 0.4983, 0.9959, 0.0014], ["Si", 0.6671, 0.3325, 0.0017], ["Si", 0.8309, 0.6641, 0.001], ["Si", 0.8349, 0.1668, 0.9967], ["C", 0.1689, 0.6677, 0.0126], ["C", 0.3315, 0.9982, 0.0132], ["C", 0.167, 0.1672, 0.0129], ["C", 0.3356, 0.4999, 0.0134], ["C", 0.4999, 0.831, 0.0127], ["C", 0.4992, 0.3325, 0.013], ["C", 0.6664, 0.6642, 0.0138], ["C", 0.8323, 0.0002, 0.0121], ["C", 0.6676, 0.1647, 0.0126], ["C", 0.8343, 0.4993, 0.0128], ["C", 0.9965, 0.8322, 0.0139], ["C", 0.0006, 0.3334, 0.0115], ["Si", 0.1673, 0.6666, 0.0519], ["Si", 0.3328, 0.9994, 0.0525], ["Si", 0.1668, 0.167, 0.0523], ["Si", 0.3337, 0.5001, 0.0523], ["Si", 0.4997, 0.8326, 0.0522], ["Si", 0.4995, 0.3334, 0.0524], ["Si", 0.6665, 0.6661, 0.0526], ["Si", 0.833, 0.0005, 0.0518], ["Si", 0.6676, 0.1661, 0.0521], ["Si", 0.8336, 0.4999, 0.0523], ["Si", 0.9988, 0.8328, 0.0528], ["Si", 0.9998, 0.3331, 0.0514], ["C", 0.1667, 0.5, 0.0653], ["C", 0.3333, 0.8333, 0.0653], ["C", 0.1667, 1.0, 0.0653], ["C", 0.3333, 0.3333, 0.0653], ["C", 0.5, 0.6667, 0.0653], ["C", 0.5, 0.1667, 0.0653], ["C", 0.6667, 0.5, 0.0653], ["C", 0.8333, 0.8333, 0.0653], ["C", 0.6667, 1.0, 0.0653], ["C", 0.8333, 0.3333, 0.0653], ["C", 0.0, 0.6667, 0.0653], ["C", 0.0, 0.1667, 0.0653], ["Si", 0.1667, 0.5, 0.1047], ["Si", 0.3333, 0.8333, 0.1047], ["Si", 0.1667, 1.0, 0.1047], ["Si", 0.3333, 0.3333, 0.1047], ["Si", 0.5, 0.6667, 0.1047], ["Si", 0.5, 0.1667, 0.1047], ["Si", 0.6667, 0.5, 0.1047], ["Si", 0.8333, 0.8333, 0.1047], ["Si", 0.6667, 1.0, 0.1047], ["Si", 0.8333, 0.3333, 0.1047], ["Si", 0.0, 0.6667, 0.1047], ["Si", 0.0, 0.1667, 0.1047], ["C", 0.1667, 0.6667, 0.1178], ["C", 0.3333, 0.0, 0.1178], ["C", 0.1667, 0.1667, 0.1178], ["C", 0.3333, 0.5, 0.1178], ["C", 0.5, 0.8333, 0.1178], ["C", 0.5, 0.3333, 0.1178], ["C", 0.6667, 0.6667, 0.1178], ["C", 0.8333, 0.0, 0.1178], ["C", 0.6667, 0.1667, 0.1178], ["C", 0.8333, 0.5, 0.1178], ["C", 0.0, 0.8333, 0.1178], ["C", 0.0, 0.3333, 0.1178], ["Si", 0.1667, 0.6667, 0.1571], ["Si", 0.3333, 0.0, 0.1571], ["Si", 0.1667, 0.1667, 0.1571], ["Si", 0.3333, 0.5, 0.1571], ["Si", 0.5, 0.8333, 0.1571], ["Si", 0.5, 0.3333, 0.1571], ["Si", 0.6667, 0.6667, 0.1571], ["Si", 0.8333, 0.0, 0.1571], ["Si", 0.6667, 0.1667, 0.1571], ["Si", 0.8333, 0.5, 0.1571], ["Si", 0.0, 0.8333, 0.1571], ["Si", 0.0, 0.3333, 0.1571], ["C", 1.0, 0.5, 0.1701], ["C", 0.1667, 0.8333, 0.1701], ["C", 0.0, 0.0, 0.1701], ["C", 0.1667, 0.3333, 0.1701], ["C", 0.3333, 0.6667, 0.1701], ["C", 0.3333, 0.1667, 0.1701], ["C", 0.5, 0.5, 0.1701], ["C", 0.6667, 0.8333, 0.1701], ["C", 0.5, 1.0, 0.1701], ["C", 0.6667, 0.3333, 0.1701], ["C", 0.8333, 0.6667, 0.1701], ["C", 0.8333, 0.1667, 0.1701], ["Si", 1.0, 0.5, 0.2095], ["Si", 0.1667, 0.8333, 0.2095], ["Si", 0.0, 0.0, 0.2095], ["Si", 0.1667, 0.3333, 0.2095], ["Si", 0.3333, 0.6667, 0.2095], ["Si", 0.3333, 0.1667, 0.2095], ["Si", 0.5, 0.5, 0.2095], ["Si", 0.6667, 0.8333, 0.2095], ["Si", 0.5, 1.0, 0.2095], ["Si", 0.6667, 0.3333, 0.2095], ["Si", 0.8333, 0.6667, 0.2095], ["Si", 0.8333, 0.1667, 0.2095], ["C", 0.1667, 0.6667, 0.2226], ["C", 0.3333, 0.0, 0.2226], ["C", 0.1667, 0.1667, 0.2226], ["C", 0.3333, 0.5, 0.2226], ["C", 0.5, 0.8333, 0.2226], ["C", 0.5, 0.3333, 0.2226], ["C", 0.6667, 0.6667, 0.2226], ["C", 0.8333, 0.0, 0.2226], ["C", 0.6667, 0.1667, 0.2226], ["C", 0.8333, 0.5, 0.2226], ["C", 0.0, 0.8333, 0.2226], ["C", 0.0, 0.3333, 0.2226], ["H", 0.1667, 0.6667, 0.2448], ["H", 0.3333, 0.0, 0.2448], ["H", 0.1667, 0.1667, 0.2448], ["H", 0.3333, 0.5, 0.2448], ["H", 0.5, 0.8333, 0.2448], ["H", 0.5, 0.3333, 0.2448], ["H", 0.6667, 0.6667, 0.2448], ["H", 0.8333, 0.0, 0.2448], ["H", 0.6667, 0.1667, 0.2448], ["H", 0.8333, 0.5, 0.2448], ["H", 0.0, 0.8333, 0.2448], ["H", 0.0, 0.3333, 0.2448], ["Ti", 0.346, 0.8386, 0.6242], ["O", 0.2035, 0.0478, 0.7861], ["O", 0.6782, 0.3244, 0.6048], ["O", 0.187, 0.8297, 0.6045], ["Ti", 0.5015, 0.1642, 0.9516], ["O", 0.1007, 0.4617, 0.759], ["O", 0.686, 0.8848, 0.6026], ["Ti", 0.2888, 0.996, 0.7565], ["O", 0.3404, 0.1609, 0.9658], ["O", 0.1512, 0.3179, 0.6037], ["O", 0.7801, 0.2082, 0.755], ["O", 0.5045, 0.6511, 0.9194], ["Ti", 0.4055, 0.3659, 0.8194], ["O", 0.8179, 0.7952, 0.745], ["Ba", 0.4835, 0.3153, 0.8867], ["O", 0.4958, 0.0806, 0.6724], ["Ba", 0.2362, 0.0205, 0.6828], ["O", 0.0059, 0.4801, 0.6039], ["O", 0.8285, 0.6669, 0.9659], ["O", 0.5364, 0.5831, 0.6792], ["Ba", 0.8547, 0.4085, 0.9275], ["O", 0.1369, 0.8342, 0.9673], ["O", 0.7829, 0.1551, 0.8399], ["Ti", 0.1856, 0.7525, 0.8553], ["O", 0.0677, 0.8581, 0.9151], ["O", 0.0295, 0.603, 0.8711], ["Ba", 0.2297, 0.7411, 0.9286], ["O", 0.4146, 0.9452, 0.7691], ["O", 0.7027, 0.0267, 0.6938], ["Ba", 0.7199, 0.5793, 0.7762], ["O", 0.8339, 0.1647, 0.9624], ["Ba", 0.3137, 0.5193, 0.6435], ["O", 0.9784, 0.0413, 0.8255], ["Ti", 0.5195, 0.9241, 0.6809], ["O", 0.9536, 0.1083, 0.6438], ["O", 0.899, 0.3969, 0.6787], ["Ba", 0.7582, 0.8029, 0.6433], ["O", 0.2363, 0.2295, 0.6553], ["Ba", 0.4548, 0.6718, 0.8652], ["O", 0.6526, 0.9053, 0.8046], ["Ti", 0.4414, 0.6002, 0.7087], ["O", 0.3261, 0.3408, 0.9183], ["Ti", 0.1194, 0.1579, 0.6243], ["Ti", 0.1451, 0.0354, 0.8224], ["Ba", 0.6069, 0.1567, 0.8024], ["O", 0.7189, 0.8752, 0.8635], ["O", 0.492, 0.3376, 0.79], ["Ti", 0.9766, 0.8657, 0.724], ["O", 0.007, 0.5179, 0.9652], ["O", 0.1839, 0.4822, 0.9169], ["Ba", 0.6739, 0.2762, 0.71], ["O", 0.5553, 0.1638, 0.9171], ["O", 0.3755, 0.1408, 0.7325], ["Ba", 0.1015, 0.6106, 0.7095], ["O", 0.1916, 0.3458, 0.966], ["O", 0.814, 0.8229, 0.9246], ["O", 0.2805, 0.42, 0.8074], ["O", 0.658, 0.3214, 0.9669], ["Ba", 0.6827, 0.934, 0.7472], ["Ba", 0.5108, 0.3333, 0.6383], ["Ba", 0.9671, 0.6098, 0.6403], ["O", 0.4809, 0.5731, 0.7445], ["O", 0.3008, 0.1898, 0.8397], ["O", 0.1157, 0.8738, 0.8398], ["O", 0.8553, 0.4186, 0.7991], ["O", 0.0545, 0.0591, 0.7225], ["O", 0.4867, 0.002, 0.604], ["Ba", 0.0274, 0.3976, 0.835], ["O", 0.5112, 0.5088, 0.9655], ["Ba", 0.7414, 0.1462, 0.6297], ["Ba", 0.2536, 0.3038, 0.7539], ["O", 0.3383, 0.6499, 0.9653], ["O", 0.4918, 0.5083, 0.6063], ["Ba", 0.3411, 0.673, 0.7821], ["O", 0.0075, 0.0016, 0.9665], ["Ti", 0.6562, 0.6449, 0.9389], ["O", 0.2517, 0.7835, 0.6576], ["O", 0.6948, 0.5354, 0.9143], ["Ba", 0.0618, 0.1794, 0.9273], ["Ba", 0.9988, 0.222, 0.6905], ["O", 0.8566, 0.4979, 0.742], ["O", 0.0091, 0.9905, 0.6028], ["Ba", 0.8645, 0.7402, 0.8774], ["Ti", 0.3258, 0.4899, 0.9382], ["O", 0.522, 0.8505, 0.6478], ["O", 0.4935, 0.9998, 0.9663], ["O", 0.3072, 0.1656, 0.605], ["O", 0.242, 0.6662, 0.8299], ["O", 0.6612, 0.8092, 0.9666], ["O", 0.8277, 0.667, 0.6056], ["Ti", 0.9086, 0.3966, 0.7646], ["Ti", 0.7793, 0.9884, 0.833], ["O", 0.4379, 0.7782, 0.7093], ["O", 0.539, 0.4955, 0.8428], ["O", 0.1372, 0.8458, 0.7371], ["O", 0.9631, 0.7995, 0.6888], ["Ti", 0.9802, 0.8388, 0.9472], ["Ba", 0.6502, 0.9509, 0.9278], ["O", 0.3355, 0.8274, 0.8784], ["O", 0.3353, 0.6866, 0.6037], ["O", 0.2541, 0.4685, 0.7023]]}, "definitions": "The barrier for holes is the channel's valence edge less the insulator's, and that for electrons is the insulator's conduction edge less the channel's. By our own rule, the glass's valence edge passes over one filled level for every 20 anions, which in oxides usually puts it 0.2 to 0.7 eV under the highest, and with nitrogen can put it further. Its conduction edge passes over up to as many empty levels that are spread over fewer than ten atoms.", "run_times": ["r²SCAN and HSE06 on the channel's crystal (8 atoms): 8 s on 16 vCPUs (Intel Xeon).", "melt, quench and vibrations of the glass with PET-MAD, 6 runs (96 atoms): 1,860 to 1,978 s each on 4 vCPUs (AMD EPYC).", "r²SCAN relaxation of the glass in the DFT code, 6 runs (96 atoms): 281 to 970 s each on 16 vCPUs (AMD EPYC, Intel Xeon).", "levels of the glass in the DFT code, once with HSE06 and twice with dielectric-dependent PBE0, 6 runs (96 atoms): 340 to 769 s each on 16 vCPUs (AMD EPYC, Intel Xeon).", "melt and quench of the insulator on the channel with PET-MAD, 10 runs (269 atoms): 822 to 2,001 s each on 16 vCPUs (AMD EPYC, Intel Xeon).", "r²SCAN relaxation of the stack in the DFT code, 10 runs (365 atoms): 262 to 728 s each on 16 vCPUs (AMD EPYC, Intel Xeon)."]}